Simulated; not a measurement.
{"formula": "Ba2PdZn5", "space_group": "Cmcm", "property": "optical response and colour of a metal", "method": {"name": "r²SCAN", "program": "dft", "known_error": "In our tests on 21 metals, its reflectance near 633 nm missed the measured one by 4 percentage points in the median, but by 19 to 28 in copper, TiN and AuAl₂, and in an earlier test by 38 in VN."}, "notes": ["The spectrum is that of independent particles, without local fields or spin–orbit coupling. The free electrons' damping isn't calculated, but taken as 0.1 eV. The transitions between bands are smeared by 0.1 eV, and their lifetimes, which would smooth peaks and dips, are left out.", "A reflectance is a flat surface's at normal incidence, and the colour is that of its mirror reflection in daylight. They and ε are means over polarisations. The film is free-standing and has that mean ε, and the sunlight is AM1.5G. The sphere is far smaller than the wavelength, and a value for a range is a mean over photon energy.", "The lowest plasmon is taken as the first energy at which ε₁ rises through zero with an ε₂ under 2, or under 5 if that zero is sharp. The strongest peak of energy loss can lie far higher. Over 8 eV ε₁ often grazes zero, so the plasmon can be many eV wide, and another zero could have counted. Its energy hasn't been tested against measurement."], "values": {"unscreened_plasma_energy_of_free_electrons_eV": 3.1, "least_unscreened_plasma_energy_over_polarisations_eV": 2.64, "polarisation_of_plasmon_and_onset": "along c", "lowest_plasmon_eV": 9.82, "interband_onset_eV": null, "reflectance_percent": {"450 nm": 59, "550 nm": 66, "633 nm": 66, "650 nm": 66}, "permittivity_at_633_nm": {"ε1": -10, "ε2": 17}, "interband_ε2": {"0.5 eV": 92, "0.75 eV": 63, "1 eV": 46, "1.25 eV": 38, "1.5 eV": 26, "2 eV": 17, "3 eV": 8.1, "5 eV": 3.4}, "plasmonic_quality_−ε1/ε2_at_633_nm": 0.6, "colour_CIELAB": {"L*": 85, "a*": -2, "b*": 6, "C*": 6}, "sunlight_absorbed_by_an_opaque_piece_percent": 32, "daylight_through_a_10_nm_film_percent": 28, "width_of_hyperbolic_range_eV": 0.0, "absorption_of_a_small_sphere_in_water_um2_per_um3": {"400 to 700 nm": 21, "700 to 1350 nm": 4.2}, "mean_interband_ε2_from_800_to_2500_nm": 50}, "structure": {"cell": {"a": 4.727, "b": 16.764, "c": 9.338}, "sites": [["Ba", "4a", 0, 0, 0], ["Ba", "4c", 0, 0.1994, 0.25], ["Pd", "4c", 0, 0.5651, 0.25], ["Zn", "4c", 0, 0.4091, 0.25], ["Zn", "8f", 0, 0.1867, 0.6133], ["Zn", "8f", 0, 0.3446, 0.5103]], "relaxed_in": "r²SCAN", "starting_structure": "a calculated one from the Alexandria database"}, "ground_state": {"method": "r²SCAN", "program": "dft", "energy_above_hull_meV_per_atom": 88, "magnetic_order": "none"}, "notes_on_the_results": {"notes": ["The free electrons' plasma energy is 3.10 eV (3.2 along a, 2.6 along b and 3.5 along c). The plasmon is given for light polarised along c, where the crystal conducts best. With the transitions between bands, the lowest plasmon lies at 9.82 eV, where that polarisation's ε₁ rises through zero and ε₂, with the free electrons' part, is 1.0.", "For light polarised along c, the ε₂ of the transitions between bands is already over 1 at 0.3 eV, the lowest energy that is looked at, so no onset is given. A clear window, in which it stays under 1 just above the plasmon, is looked for only where the plasmon lies under 5 eV.", "At 633 nm, by axis, ε is −6.7 + 17i along a, −9.8 + 20i along b and −15 + 16i along c. Depending on the polarisation, it reflects 60% along a, 65% along b and 72% along c, a contrast of 12 points.", "The absorption of a small sphere of it in water has no strong, clear peak between 0.5 and 5 eV, but rises to 145 μm² per μm³ by 5 eV. The sphere's plasmon needs ε₁ near −3.5 and a small ε₂."]}, "run_times": {"this_property": ["r²SCAN single point with independent-particle optics (16 atoms, 162 k-points, 234 bands, k·p interpolation between the k-points): 7.4 min on 4 vCPUs (Intel Xeon)."]}}